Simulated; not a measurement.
{"formula": "CuSbOS", "space_group": "P4/nmm", "property": "Bader charges", "method": {"name": "r²SCAN, with Bader's analysis of the density", "program": "our DFT code", "known_error": "In our tests on over 100 crystals, our DFT code's and VASP's mean charges of an element differed by 0.01 e in the median, and by about 0.3 e at most, in perchlorates, where our DFT code's match a calculation with all the electrons."}, "notes": ["A Bader charge is not an oxidation state: in a salt it's usually smaller, and in an alloy it also counts how the atoms share the space.", "Our own script averages the atoms' charges, and gives any maximum of the density on a bond between two like atoms of a non-metal or metalloid to those atoms.", "The values leave out spin–orbit coupling.", "The remaining notes are on the crystal's structure and ground state.", "r²SCAN puts Cu's and Ag's filled d levels too high, so such a compound's gap is typically 0.6 to 1.1 eV too narrow, and can close."], "structure": {"origin_choice": 2, "cell": {"a": 3.757, "c": 8.593}, "sites": [["Cu", "2a", 0.75, 0.25, 0], ["Sb", "2c", 0.25, 0.25, 0.3569], ["O", "2b", 0.75, 0.25, 0.5], ["S", "2c", 0.25, 0.25, 0.8286]], "relaxed_in": "r²SCAN", "starting_structure": "a calculated one from the Open Quantum Materials Database"}, "values": {"mean_charges_e": {"Cu": 0.48, "Sb": 1.8, "O": -1.28, "S": -1.0}, "mean_basin_volumes_Å3": {"Cu": 11.8, "Sb": 16.6, "O": 11.7, "S": 20.6}}, "ground_state": {"method": "r²SCAN", "program": "our DFT code", "energy_above_hull_meV_per_atom": 116, "magnetic_order": "none"}, "run_times": {"this_property": ["Our DFT code, r²SCAN single point with Bader charges (8 atoms, 294 k-points): 11 s on 4 vCPUs (AMD EPYC)."]}}